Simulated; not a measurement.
{"formula": "Na3Sc2AlSe6", "space_group": "C2/m", "property": "relaxed structure and formation energy", "method": {"name": "r²SCAN", "program": "dft", "known_error": "On compounds other than oxides and halides in our tests, it missed measured formation enthalpies by 0.06 eV per atom and volumes by 1.6% on average. Its competing phases and elements may have used any of our builds. Put on one zero, their energies agreed within 0.13 meV per atom in nine of ten, but about one magnetic run in fifty ended in another state."}, "notes": ["A learned potential took the relaxation's first steps, and DFT finished it. No distortion of lower symmetry was looked for, except any that an order of spins or orbitals brings, so the crystal may be unstable against one.", "The hull is built from a list of measured and predicted phases of these elements, in the same method. Most of those were relaxed by a learned potential and then loosely by DFT, which in a few left the potential's cell as it was.", "In our tests the cohesive energies of 22 transition metals missed by 0.4 eV per atom on average, and a compound carries its elements' errors in proportion.", "A label such as Na1 counts that element's sites, in the structure's order.", "Our list of phases has no other structure of this formula, so none was compared.", "The gap in r²SCAN is typically 20 to 30% too narrow, by our tests."], "structure": {"cell": {"a": 6.718, "b": 11.64, "c": 7.227, "beta": 108.09}, "sites": [["Na", "2a", 0, 0, 0], ["Na", "4g", 0, 0.3306, 0], ["Sc", "4h", 0, 0.1663, 0.5], ["Al", "2d", 0, 0.5, 0.5], ["Se", "4i", 0.2521, 0, 0.7138], ["Se", "8j", 0.2314, 0.3399, 0.7143]], "relaxed_in": "r²SCAN", "before_relaxation": {"source": "a calculated one from the Alexandria database", "space_group": "C2/m", "cell": {"a": 6.752, "b": 11.697, "c": 7.309, "beta": 107.97}, "sites": [["Na", "2a", 0, 0, 0], ["Na", "4g", 0, 0.3305, 0], ["Sc", "4h", 0, 0.1662, 0.5], ["Al", "2d", 0, 0.5, 0.5], ["Se", "4i", 0.2516, 0, 0.7125], ["Se", "8j", 0.2309, 0.3399, 0.7129]]}}, "values": {"formation_energy_eV_per_atom": -1.602, "energy_above_hull_meV_per_atom": 36, "cohesive_energy_eV_per_atom": 4.11, "band_gap_eV": 1.63, "gap_is_direct": false, "least_direct_gap_eV": 2.15, "density_g_per_cm3": 4.08, "volume_Å3_per_atom": 22.39, "magnetic_order": "none", "dimensions_of_bonding": 3, "is_polar": false, "nearest_neighbours_Å": {"Al–Se": 2.6, "Sc–Se": 2.72, "Na–Se": 2.95}, "neighbours": {"Na1": "6 Se (4 at 2.95 and 2 at 3.05 Å) [NaSe₆ octahedron, angles 78 to 102°]", "Na2": "6 Se (2 at 2.95, 2 at 2.97 and 2 at 3.02 Å) [NaSe₆ octahedron, angles 78 to 100°]", "Sc": "6 Se at 2.72 Å [ScSe₆ octahedron, angles 84 to 94°]", "Al": "6 Se (2 at 2.60 and 4 at 2.61 Å) [AlSe₆ octahedron]", "Se1": "1 Al at 2.60 Å, 2 Sc at 2.72 Å and 3 Na (2 at 2.97 and 1 at 3.05 Å)", "Se2": "1 Al at 2.61 Å, 2 Sc at 2.72 Å and 3 Na (2 at 2.95 and 1 at 3.02 Å)"}, "shortest_distances_of_other_pairs_Å": {"Na–Na": 3.85, "Sc–Sc": 3.87, "Sc–Al": 3.88}, "lowest_mixture_of_other_formulas": [{"formula": "NaScSe2", "space_group": "R-3m", "share_of_atoms": 0.667, "formation_energy_eV_per_atom": -1.843, "structure_is_by_analogy": true}, {"formula": "NaAlSe2", "space_group": "I-42d", "share_of_atoms": 0.333, "formation_energy_eV_per_atom": -1.23, "structure_is_from": "our own calculations"}], "energy_above_that_mixture_meV_per_atom": 36}, "notes_on_the_results": {"notes": ["Through its 6 Se, each Na shares edges with 6 Na, 4 Sc and 2 Al, and corners with 4 Sc and 2 Al. Through its 6 Se, Sc shares edges with 6 Na, 3 Sc and 3 Al, and corners with 6 Na. Through its 6 Se, Al shares edges with 6 Na and 6 Sc, and corners with 6 Na.", "The formation energy is relative to bcc Na, hcp Sc (ferromagnetic in r²SCAN, unlike the real metal; the moments lower that metal by about 40 meV per Sc atom), fcc Al and trigonal Se.", "No moments survive from a start with parallel spins.", "The band gap is indirect, from Γ to a point near k = (0.33, 1, −0.42). The least direct gap lies at Γ. Here k is in the reciprocal axes of the conventional cell."]}, "run_times": {"relaxation_and_ground_state": ["The learned potential PET-MAD, first guess at the structure, which DFT may not use (12 atoms): 14 s on 4 vCPUs (AMD EPYC).", "r²SCAN single point, 2 runs (12 atoms): 22 s (36 k-points, spin-polarised) and 32 s (180 k-points) on 4 vCPUs (Intel Xeon).", "r²SCAN relaxation (12 atoms, 36 k-points, 4 steps): 25 s on 4 vCPUs (Intel Xeon).", "r²SCAN single point with band energies (12 atoms, 36 k-points, bands at 65 k-points): 3 s on 16 vCPUs (AMD EPYC).", "r²SCAN single point with band energies, 2 runs (12 atoms, 36 k-points): 13 s (bands at 16 k-points) and 16 s (bands at 15 k-points) on 4 vCPUs (Intel Xeon).", "Together these used 8.9 vCPU-minutes."]}}